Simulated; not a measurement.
{"formula": "YScIrZn", "space_group": "F-43m", "property": "relaxed structure and formation energy", "method": {"name": "r²SCAN", "program": "dft", "known_error": "On alloys and other crystals with few anions or none in our tests, it missed measured formation enthalpies by 0.05 eV per atom and volumes by 1.5% on average. Its competing phases and elements may have used any of our builds. Put on one zero, their energies agreed within 0.13 meV per atom in nine of ten, but about one magnetic run in fifty ended in another state."}, "notes": ["A learned potential took the relaxation's first steps, and DFT finished it. No distortion of lower symmetry was looked for, except any that an order of spins or orbitals brings, so the crystal may be unstable against one.", "The values with spin–orbit coupling rest on a further run, with no atom moved. All the others leave it out.", "The hull is built from a list of measured and predicted phases of these elements, in the same method. Most of those were relaxed by a learned potential and then loosely by DFT, which in a few left the potential's cell as it was.", "In our tests the cohesive energies of 22 transition metals missed by 0.4 eV per atom on average, and a compound carries its elements' errors in proportion.", "The states at the Fermi level are averaged over about 0.1 eV.", "Our list of phases has no other structure of this formula, so none was compared."], "values": {"formation_energy_eV_per_atom": -0.683, "energy_above_hull_meV_per_atom": 85, "cohesive_energy_eV_per_atom": 4.87, "band_gap_eV": 0.0, "states_at_fermi_level_per_eV_per_atom": 0.53, "unenhanced_sommerfeld_coefficient_mJ_per_K2_per_mol_of_atoms": 1.26, "density_g_per_cm3": 8.47, "volume_Å3_per_atom": 19.18, "magnetic_order": "none", "formation_energy_with_spin_orbit_eV_per_atom": -0.677, "band_gap_with_spin_orbit_eV": 0.0, "states_at_fermi_level_with_spin_orbit_per_eV_per_atom": 0.54, "dimensions_of_bonding": 3, "is_polar": false, "nearest_neighbours_Å": {"Sc–Ir": 2.92, "Y–Ir": 2.92, "Y–Zn": 2.92}, "neighbours": {"Y": "4 Ir at 2.92 Å, 4 Zn at 2.92 Å and 6 Sc at 3.37 Å", "Sc": "4 Ir at 2.92 Å, 4 Zn at 2.92 Å and 6 Y at 3.37 Å", "Ir": "4 Sc at 2.92 Å, 4 Y at 2.92 Å and 6 Zn at 3.37 Å", "Zn": "4 Y at 2.92 Å, 4 Sc at 2.92 Å and 6 Ir at 3.37 Å"}, "lowest_mixture_of_other_formulas": [{"formula": "YZn2", "space_group": "Imma", "share_of_atoms": 0.375, "formation_energy_eV_per_atom": -0.453, "structure_is_by_analogy": true}, {"formula": "YScIr", "space_group": "Pnma", "share_of_atoms": 0.375, "formation_energy_eV_per_atom": -0.846, "structure_is_by_analogy": true}, {"formula": "ScIr", "space_group": "Pm-3m", "share_of_atoms": 0.25, "formation_energy_eV_per_atom": -1.122, "structure_is_from": "the Materials Project"}], "energy_above_that_mixture_meV_per_atom": 85}, "structure": {"cell": {"a": 6.745}, "sites": [["Y", "4a", 0, 0, 0], ["Sc", "4b", 0.5, 0.5, 0.5], ["Ir", "4c", 0.25, 0.25, 0.25], ["Zn", "4d", 0.75, 0.75, 0.75]], "relaxed_in": "r²SCAN", "before_relaxation": {"source": "a calculated one from the Alexandria database", "space_group": "F-43m", "cell": {"a": 6.785}, "sites": [["Y", "4a", 0, 0, 0], ["Sc", "4b", 0.5, 0.5, 0.5], ["Ir", "4c", 0.25, 0.25, 0.25], ["Zn", "4d", 0.75, 0.75, 0.75]]}}, "notes_on_the_results": {"notes": ["The formation energy is relative to hcp Y (ferromagnetic in r²SCAN, unlike the real metal; the moments lower that metal by about 40 meV per Y atom), hcp Sc (ferromagnetic in r²SCAN, unlike the real metal; the moments lower that metal by about 40 meV per Sc atom), fcc Ir and hcp Zn.", "No lower state came from starting with parallel or opposed spins."]}, "run_times": {"relaxation_and_ground_state": ["The learned potential PET-MAD, first guess at the structure, which DFT may not use (4 atoms): 15 s on 4 vCPUs (AMD EPYC).", "r²SCAN single point, 8 runs: from 5 s (4 atoms, 5×5×5 k-mesh, spin-polarised) to 36 s (8 atoms, 256 k-points, spin-polarised, light settings) on 4 vCPUs (Intel Xeon), summing to 1.8 min.", "r²SCAN relaxation, 2 runs (4 atoms, 4 steps): 7 s (8×8×8 k-mesh) and 14 s (14×14×14 k-mesh) on 4 vCPUs (Intel Xeon).", "r²SCAN single point with band energies (4 atoms, 8×8×8 k-mesh, bands at 108 k-points): 16 s on 4 vCPUs (Intel Xeon).", "r²SCAN single point with density of states (4 atoms, 12×12×12 k-mesh): 16 s on 4 vCPUs (Intel Xeon).", "r²SCAN+SOC single point with density of states (4 atoms, 12×12×12 k-mesh): 12 s on 16 vCPUs (AMD EPYC).", "Together these used 15 vCPU-minutes."]}}